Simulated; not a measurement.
{"formula": "Na3Sc3PaSe8", "space_group": "R-3m", "property": "effective masses", "method": {"name": "r²SCAN+rVV10 without spin–orbit coupling or phonons, as the bare bands' conductivity masses, averaged over each edge's carriers at 300 K", "program": "The DFT code and BoltzTraP2 26.3.1", "known_error": "We have no test on magnets or on bands as narrow as its holes', whose masses depend strongly on the functional, and whose real carriers often hop as small polarons."}, "notes": ["A carrier's mass is the harmonic mean over directions.", "The distance to the next band is the least at one k-point, among the states within 0.1 eV of the edge.", "The masses are averaged over magnetic domains.", "The moments are held in their order, which a real crystal may have lost at 300 K. Another order, even of nearly the same energy, can halve or double a heavy mass.", "Values are capped at 50 mₑ. A heavier mass is only rough, and the interpolation's noise can make it far too light.", "In reality an actinide's 5f bands are much changed by spin–orbit coupling and by correlation, which are left out, so the figures for any edge that is made of them are only a rough guide.", "The remaining notes are on the crystal's structure and ground state.", "Few compounds of Pa have been made, so a missing competing phase is likelier than usual.", "A partly filled 5f shell has several states in r²SCAN, and a calculation can end in one that is up to 0.1 eV per atom above the lowest, with another gap and another ranking of the magnetic orders.", "r²SCAN puts the filled 5f levels of protactinium too high and the empty ones too low, so the real gap may be much wider than r²SCAN's.", "The ground state's band edges weren't searched for again with spin–orbit coupling, so its gap with that may be too wide. The ground state's two gaps alone don't show whether spin–orbit coupling has inverted the bands.", "With spin–orbit coupling a gap in r²SCAN+rVV10 is usually too narrow, unless the bands are inverted, so it needn't be nearer the real one than the gap without.", "r²SCAN+rVV10 can choose the wrong magnetic order, or give one to a crystal that really has none."], "caution": "Some of these results are doubtful; see the notes after them.", "structure": {"cell": {"a": 7.915, "c": 20.498}, "sites": [["Na", "9d", 0.5, 0, 0.5], ["Sc", "9e", 0.5, 0, 0], ["Pa", "3a", 0, 0, 0], ["Se", "6c", 0, 0, 0.2597], ["Se", "18h", 0.1594, 0.8406, 0.591]], "relaxed_in": "r²SCAN+rVV10", "starting_structure": "a calculated one from the Alexandria database"}, "values": {"electron_mass_mₑ": 0.88, "electron_masses_by_direction_mₑ": {"in the ab plane": 0.78, "along c": 1.2}, "electron_density_of_states_mass_mₑ": 1.8, "effective_density_of_conduction_states_at_300_K_per_cm3": 6e+19, "distance_to_the_next_conduction_band_of_its_spin_eV": 0.0, "hole_mass_mₑ": "over 50", "hole_masses_by_direction_mₑ": {"in the ab plane": "over 50", "along c": "over 50"}, "hole_density_of_states_mass_mₑ": 16, "effective_density_of_valence_states_at_300_K_per_cm3": 1.7e+21, "distance_to_the_next_valence_band_of_its_spin_eV": 1.59}, "ground_state": {"method": "r²SCAN+rVV10", "program": "dft", "energy_above_hull_meV_per_atom": 29, "magnetic_order": "antiferromagnetic", "kind_of_order_is_decided_in_this_method": false}, "notes_on_the_results": {"notes": ["Spin–orbit coupling, which is left out, takes much of r²SCAN+rVV10's gap, so the real masses may be far from these, and even several times lighter.", "Holes: 55 mₑ in the ab plane and 180 along c, with a harmonic mean of 71. Their density-of-states mass, with all bands and valleys, is 16.3 mₑ. At the edge's own wavevector, the next band of its spin lies 1.88 eV lower. Among the states within 0.1 eV of the edge, that vertical distance falls to about 1.59 eV.", "The gap of these bands, 0.29 eV, is well under HSE06's, 1.61, so their edges may be other states than the real ones, or have other shapes.", "The magnetic cell is twice as large as the crystal's primitive cell. That folds the bands, so the next band can be the same one, brought from another wavevector.", "The remaining notes are on the crystal's structure and ground state.", "The ground state's moments on protactinium are the spins alone, without the orbital moments that spin–orbit coupling brings. The real moments on protactinium, and their order, may be quite different, or they may vanish.", "The magnetic order is undecided, since the lowest states are too close to rank with confidence. The spins lie 7.9 Å or more apart and hardly couple, so they would be paramagnetic at all but the lowest temperatures.", "The gap depends on the order: in r²SCAN+rVV10 and on the same k-points, another state, with a net moment of 1.0 μB per formula unit, has a gap that is 0.05 eV narrower."]}, "run_times": {"this_property": ["r²SCAN+rVV10 single point with band energies, 7 runs (30 atoms, 64 k-points, spin-polarised): from 41 s (bands at 1 k-point) to 8.6 min (bands at 320 k-points) on 16 vCPUs (Intel Xeon), summing to 31 min.", "BoltzTraP2, band interpolation and Boltzmann transport (30 atoms, 14 bands, 494 irreducible k-points): 14 s on 4 vCPUs (AMD EPYC).", "Together these used 8.2 vCPU-hours."]}}